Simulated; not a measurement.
{"material": "Pnma YAlO₃(001) on Im-3m W(110)", "what": "A dielectric film's permittivity, and the inverse capacitance of its ideal interface, calculated in r²SCAN+rVV10", "check_against_measurements": "The interface capacitance from this method failed its check against measurements, so it is only an ideal, abrupt interface's and shouldn't be taken for a real device's. On six measured capacitors it did worse than guessing, being about 60 m²/F too low for two of amorphous Al₂O₃, for which sapphire stood in, and from 7 too low to 9 too high for the others. The permittivities were far better than guessing, but also missed the bars that were set beforehand: the static one through a few crystals with soft modes, and the electronic one narrowly.", "cell": {"method": "Both lattices are from r²SCAN+rVV10 in VASP, and the electrode is strained to fit the film. This is the pair's smallest fit, whose faces needn't be those that would grow. The learned potential PET-MAD, with D3's dispersion, relaxed 30 placings and chose the endings and how the two lie. r²SCAN+rVV10 in our DFT code then relaxed the stack to 0.01 eV/Å, within any symmetry that it nearly had, and with the electrode's last 3 Å held where that potential left it. The DFT runs have no spin. It wasn't searched for unstable modes, and nothing tests whether the two would react.", "film": {"bulk_lattice_lengths_A": [5.308, 7.359, 5.168], "atoms": 90, "thickness_between_outer_atoms_A": 22.6, "plane_at_the_interface_before_relaxing": "2 O"}, "electrode": {"bulk_lattice_lengths_A": [3.159, 3.159, 3.159], "atoms": 30, "thickness_between_outer_atoms_A": 9.4, "plane_at_the_interface_before_relaxing": "6 W", "strain_in_the_plane": "−3.0% and −4.9%"}, "shortest_distance_across": "2.03 Å, from the electrode's W to the film's O"}, "definitions": "The permittivity is along the film's normal. For a film of thickness t, 1/C per area is t/(ε ε₀) plus this one interface's inverse capacitance, and a capacitor's other interface adds its own. t counts from where the film would begin if all its atoms had the density of its middle, and each Å by which that plane is moved into the film adds 11.29/ε m²/F. A negative value only means that the film acts thinner than t. The added oxide thickness is the same quantity in Å of SiO₂. The electrode's imperfect screening is included. A small part of that, the Fermi level's rise within its bands, was worked out from its levels outside the program. Here t counts from 1.33 Å above the electrode's highest atom. Our DFT code's own output counts t from the input's dielectric_boundary, midway between the two sides, and lacks that small part, so it prints another value.", "with_relaxed_ions": {"method": "r²SCAN+rVV10, on 5×4 k-points with 0.15 eV of Gaussian smearing. A charged sheet over the film draws in 3×10¹² electrons per cm², and the values come from a straight line through the potential's change in the film. The ions relax in its field, at 0 K, with the film free along its normal and in shear but clamped in its plane. Constant forces cancel those that the first relaxation left.", "program": "Our DFT code (PAW, 500 eV)", "known_error": "The permittivity was a median of 4% from measurements at room temperature, on 39 crystals, but four of the five measured above 30 came out 18 to 110% too high. The inverse capacitance failed its check, and in trials on about 40 stacks a thicker film, a tighter relaxation or an electrode's finer k-mesh moved it by up to 0.8 m²/F, but for one that then fell into another structure.", "warnings": ["Some of these results are doubtful; see the notes after them."], "errors_from_the_lines_bend_and_any_leak_alone": {"permittivity": 0.2, "inverse_capacitance_m2_per_F": 0.1}, "static_permittivity": 17.3, "inverse_interface_capacitance_m2_per_F": -0.7, "added_oxide_thickness_A": -0.2, "notes_on_the_results": {"warnings": ["The gate stack's results may be inaccurate because the permittivity varies by 1.2% near the middle of the film. Use a thicker film of one material."]}}, "with_frozen_ions": {"method": "r²SCAN+rVV10, on 5×4 k-points with 0.15 eV of Gaussian smearing. A charged sheet over the film draws in 3×10¹² electrons per cm², and the values come from a straight line through the potential's change in the film. The ions are frozen.", "program": "Our DFT code (PAW, 500 eV)", "known_error": "The permittivity was 5% too high on average, against 36 measured crystals. This inverse capacitance wasn't compared with measurements. A k-mesh twice as fine moved it by up to 0.3 m²/F on ten electrodes. VASP repeated it within 0.5 on five of the six stacks that had a value in both codes.", "errors_from_the_lines_bend_and_any_leak_alone": {"permittivity": 0.002, "inverse_capacitance_m2_per_F": 0.01}, "electronic_permittivity": 3.94, "inverse_interface_capacitance_m2_per_F": -0.7, "added_oxide_thickness_A": -0.3}, "bulk_crystal": {"method": "The dielectric response of the film's bulk crystal in r²SCAN+rVV10, along the film's normal, at 0 K and in a fixed cell", "program": "our DFT code", "known_error": "Against measurements, the electronic value was 5% too high on average (41 crystals). The static one was a median of 5% off (43), but up to 60% too high where a mode is soft, and over three times too high in rutile.", "pressure_at_this_lattice_GPa": 0.2, "static_permittivity": 17.1, "electronic_permittivity": 3.94}, "structure": {"about": "As relaxed above. The first 90 atoms are the film's.", "cell_in_the_plane_A": [[5.308, 0.0], [0.0, 7.359]], "symbols": "O O O Y Al Al Y O O O O O O Y Al Al Y O O O O O O Y Al Al Y O O O O O O Y Al Al Y O O O O O O Y Al Al Y O O O O O O Y Al Al Y O O O O O O Y Al Al Y O O O O O O Y Al Al Y O O O O O O Y Al Al Y O O O W W W W W W W W W W W W W W W W W W W W W W W W W W W W W W", "positions_A": "1.74 3.54 39.63; 1.74 0.12 39.63; 0.05 5.51 39.10; 2.80 1.83 38.80; 0.19 7.30 38.67; 0.19 3.71 38.67; 2.47 5.51 38.85; 5.14 1.83 38.59; 3.82 3.94 37.72; 3.82 7.07 37.72; 1.11 3.94 37.12; 1.11 7.07 37.12; 2.55 1.83 36.59; 5.05 5.51 36.24; 2.70 -0.01 36.16; 2.70 3.66 36.16; 0.29 1.83 36.09; 2.82 5.51 35.74; 4.24 3.34 35.09; 4.24 0.32 35.09; 1.60 3.34 34.62; 1.60 0.32 34.62; 0.15 5.51 34.01; 2.96 1.83 33.61; 0.04 -0.01 33.57; 0.04 3.67 33.57; 2.41 5.51 33.51; 5.23 1.83 33.13; 3.79 4.00 32.50; 3.79 7.02 32.50; 1.13 4.00 32.05; 1.13 7.02 32.05; 2.57 1.83 31.40; 5.06 5.51 31.04; 2.68 -0.01 30.98; 2.68 3.67 30.98; 0.31 1.83 30.92; 2.80 5.51 30.55; 4.24 3.35 29.91; 4.24 0.31 29.91; 1.59 3.35 29.46; 1.59 0.31 29.46; 0.14 5.51 28.83; 2.96 1.83 28.45; 0.03 -0.01 28.39; 0.03 3.67 28.39; 2.41 5.51 28.33; 5.23 1.83 27.96; 3.78 3.99 27.33; 3.78 7.02 27.32; 1.13 3.99 26.88; 1.13 7.02 26.87; 2.57 1.83 26.24; 5.06 5.51 25.86; 2.68 -0.01 25.81; 2.68 3.67 25.81; 0.31 1.83 25.75; 2.80 5.51 25.37; 4.25 3.35 24.75; 4.24 0.31 24.74; 1.58 3.35 24.29; 1.59 0.31 24.29; 0.14 5.51 23.63; 2.96 1.83 23.29; 0.03 -0.01 23.23; 0.03 3.66 23.23; 2.41 5.51 23.15; 5.23 1.83 22.80; 3.77 3.98 22.18; 3.78 7.04 22.16; 1.13 3.97 21.70; 1.12 7.04 21.69; 2.55 1.83 21.07; 5.05 5.50 20.74; 2.69 0.01 20.62; 2.69 3.65 20.63; 0.30 1.82 20.60; 2.80 5.51 20.26; 4.27 3.34 19.64; 4.24 0.32 19.58; 1.58 3.34 19.05; 1.58 0.32 19.04; 0.18 5.52 18.53; 2.90 1.85 17.91; 5.28 7.33 18.10; 5.28 3.69 18.10; 2.41 5.52 18.05; 5.23 1.83 17.54; 3.70 3.98 17.26; 3.74 7.04 17.06; 0.21 1.85 6.00; 4.64 3.07 8.23; 0.22 1.85 10.54; 4.65 3.07 12.83; 0.23 1.90 15.43; 1.10 4.30 6.00; 0.21 5.53 8.23; 1.10 4.31 10.53; 0.21 5.52 12.85; 1.09 4.32 15.07; 1.98 6.75 6.00; 1.10 0.62 8.23; 1.99 6.75 10.55; 1.08 0.62 12.86; 1.91 6.79 15.17; 2.87 1.85 6.00; 1.98 3.07 8.23; 2.87 1.85 10.53; 1.98 3.08 12.81; 2.81 1.87 14.90; 3.75 4.30 6.00; 2.87 5.53 8.23; 3.75 4.30 10.55; 2.88 5.53 12.84; 3.74 4.24 15.24; 4.64 6.75 6.00; 3.75 0.62 8.23; 4.64 6.75 10.54; 3.77 0.61 12.84; 4.61 6.78 15.20"}, "run_times": ["structure search with the learned potential PET-MAD and D3 (120 atoms): 213 s on 16 vCPUs (Intel Xeon).", "r²SCAN+rVV10 relaxation of the stack in our DFT code (120 atoms): 676 s on 16 vCPUs (AMD EPYC).", "r²SCAN+rVV10 gating of the stack with frozen ions in our DFT code (120 atoms): 627 s on 16 vCPUs (AMD EPYC).", "r²SCAN+rVV10 gating of the stack with relaxed ions in our DFT code (120 atoms): 2,564 s on 32 vCPUs (AMD EPYC).", "r²SCAN+rVV10 dielectric response of the bulk crystal in our DFT code (20 atoms): 76 s on 16 vCPUs (AMD EPYC)."]}